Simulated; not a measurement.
{"series": "Splitting the dimer of MMe2(SH), in the gas", "what_changes": "the central atom, M", "about": "These values are gathered from the members' own records, and the series may have further members that aren't given here. A pair of members is compared in the methods that have both. The methods disagree on it if two put it in opposite orders, each by more than any stated margin, and it's otherwise too close to tell if one is within that margin. Signs are counted likewise. A percentage is null where the mean size is within the margin. Agreement between methods doesn't show that they're right.", "quantities": [{"quantity": "the reaction's enthalpy at 298 K, in kJ/mol", "methods_and_checks": ["Single points, in Gaussian bases, on PBE0-D3(BJ) structures, with shared vibrational and spin–orbit terms. CCSD(T) is in a triple-zeta basis, with MP2's correction to quadruple zeta. A member may never have been made. The check that follows covers only the members that are marked as within it. On 20 measured enthalpies of splitting dimers (halides of Li, Na, K, Al, Ga, In, Sn and Fe, and Al2Me6), ωB97M-V is off by a mean of 5 kJ/mol (3.1%), and passes the marks that were set beforehand."], "members": [{"member": "BMe2(SH)", "note": "The dimer is bridged by 2 SH.", "ωB97M-V": 17.4, "PBE0-D3(BJ)": 34.0, "r²SCAN-D4": 19.7, "ωB97M(2)": 18.0, "CCSD(T)": 20.5}, {"member": "AlMe2(SH)", "note": "The dimer is bridged by 2 SH.", "ωB97M-V": 155.0, "PBE0-D3(BJ)": 166.7, "r²SCAN-D4": 159.9, "ωB97M(2)": 153.2, "CCSD(T)": 153.9}, {"member": "GaMe2(SH)", "note": "The dimer is bridged by 2 SH.", "ωB97M-V": 118.2, "PBE0-D3(BJ)": 126.4, "r²SCAN-D4": 123.6, "ωB97M(2)": 121.1, "CCSD(T)": 121.2}, {"member": "InMe2(SH)", "note": "The dimer is bridged by 2 SH.", "ωB97M-V": 138.7, "PBE0-D3(BJ)": 141.2, "r²SCAN-D4": 141.5, "ωB97M(2)": 141.6, "CCSD(T)": 140.3}], "agreement": {"margin": 4.0, "all methods": {"on_each_member's_sign": {"agree": 4, "disagree": 0}, "on_each_pair's_order": {"agree": 6, "disagree": 0}}, "PBE0-D3(BJ) against ωB97M-V": {"on_each_member's_sign": {"agree": 4, "disagree": 0}, "on_each_pair's_order": {"agree": 6, "disagree": 0}, "mean_difference": 9.75, "mean_absolute_difference_as_percent_of_the_mean_size": 9.1, "mean_absolute_difference_in_changes_between_members_as_percent_of_their_mean_size": 10.6}, "r²SCAN-D4 against ωB97M-V": {"on_each_member's_sign": {"agree": 4, "disagree": 0}, "on_each_pair's_order": {"agree": 6, "disagree": 0}, "mean_difference": 3.85, "mean_absolute_difference_as_percent_of_the_mean_size": 3.6, "mean_absolute_difference_in_changes_between_members_as_percent_of_their_mean_size": 2.6}, "ωB97M(2) against ωB97M-V": {"on_each_member's_sign": {"agree": 4, "disagree": 0}, "on_each_pair's_order": {"agree": 6, "disagree": 0}, "mean_difference": 1.15, "mean_absolute_difference_as_percent_of_the_mean_size": 1.9, "mean_absolute_difference_in_changes_between_members_as_percent_of_their_mean_size": 3.8}, "CCSD(T) against ωB97M-V": {"on_each_member's_sign": {"agree": 4, "disagree": 0}, "on_each_pair's_order": {"agree": 6, "disagree": 0}, "mean_difference": 1.65, "mean_absolute_difference_as_percent_of_the_mean_size": 2.0, "mean_absolute_difference_in_changes_between_members_as_percent_of_their_mean_size": 3.2}}}]}